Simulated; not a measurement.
{"formula": "ZnBeSe2", "space_group": "P-4m2", "property": "elastic stiffness", "method": {"name": "r²SCAN, from the stresses under strains of about 1% with the atoms relaxed, at 0 K", "program": "dft", "known_error": "In our tests of r²SCAN on semiconductors and insulators without moments, the bulk modulus was typically 6% from the measured one (167 crystals), and the shear modulus 4%, mostly too high (57)."}, "notes": ["The constants are the independent ones, in Voigt's notation, with x along a and y in the plane of a and b.", "The first three moduli are a polycrystal's, as Hill's means of Reuss's and Voigt's bounds, and they give the sound speeds and the Debye temperature. The hydrostatic bulk modulus is a single crystal's, in the limit of zero pressure. The minimum conductivity is Cahill's estimate of what vibrations alone would carry in the same solid fully disordered, at high temperature, and isn't the crystal's.", "An elastically stable crystal can still have unstable vibrations.", "The remaining notes are on the crystal's structure and ground state.", "The gap in r²SCAN is typically 20 to 30% too narrow, by our tests."], "structure": {"cell": {"a": 3.812, "c": 5.469}, "sites": [["Zn", "1a", 0, 0, 0], ["Be", "1c", 0.5, 0.5, 0.5], ["Se", "2g", 0, 0.5, 0.275]], "relaxed_in": "r²SCAN", "starting_structure": "a calculated one from the Open Quantum Materials Database"}, "values": {"bulk_modulus_GPa": 71.9, "shear_modulus_GPa": 40.3, "young_modulus_GPa": 102, "poisson_ratio": 0.26, "elastically_stable": true, "elastic_constants_GPa": {"C11": 132, "C12": 27.6, "C13": 54.0, "C33": 112, "C44": 51.9, "C66": 27.3}, "density_g_per_cm3": 4.85, "hydrostatic_bulk_modulus_GPa": 71.9, "bulk_modulus_bounds_GPa": [71.9, 71.9], "shear_modulus_bounds_GPa": [38.4, 42.3], "universal_anisotropy_index": 0.5, "bulk_over_shear_modulus": 1.78, "young_moduli_along_x_y_z_GPa": [106, 106, 75.4], "linear_compressibilities_along_x_y_z_per_TPa": [4.8, 4.8, 4.3], "longitudinal_sound_speed_km_per_s": 5.09, "transverse_sound_speed_km_per_s": 2.88, "mean_sound_speed_km_per_s": 3.21, "debye_temperature_K": 352, "minimum_lattice_thermal_conductivity_W_per_m_K": 0.82}, "ground_state": {"method": "r²SCAN", "program": "dft", "energy_above_hull_meV_per_atom": 27, "magnetic_order": "none"}, "run_times": {"this_property": ["r²SCAN relaxation in a fixed cell for the elastic constants, 5 runs (4 atoms, 216 k-points): from 8 s (1 step) to 21 s (4 steps) on 4 vCPUs (AMD EPYC), summing to 73 s."]}}